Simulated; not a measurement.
{"formula": "Ag2TeSe", "space_group": "Cm", "property": "relaxed structure and formation energy", "method": {"name": "r²SCAN+rVV10", "program": "dft", "known_error": "On compounds with a large volume per atom in our tests, it missed measured formation enthalpies by 0.06 eV per atom and volumes by 1.7% on average. Its competing phases and elements may have used any of our builds. Put on one zero, their energies agreed within 0.13 meV per atom in nine of ten, but about one magnetic run in fifty ended in another state."}, "notes": ["A learned potential took the relaxation's first steps, and DFT finished it. No distortion of lower symmetry was looked for, except any that an order of spins or orbitals brings, so the crystal may be unstable against one.", "The values with spin–orbit coupling rest on a further run, with no atom moved. All the others leave it out.", "The hull is built from a list of measured and predicted phases of these elements, in the same method. Most of those were relaxed by a learned potential and then loosely by DFT, which in a few left the potential's cell as it was.", "In our tests the cohesive energies of 22 transition metals missed by 0.4 eV per atom on average, and a compound carries its elements' errors in proportion.", "The states at the Fermi level are averaged over about 0.1 eV.", "A label such as Ag1 counts that element's sites, in the structure's order.", "The formation energy is relative to fcc Ag, trigonal Te and trigonal Se.", "Our list of phases has no other structure of this formula, so none was compared.", "r²SCAN+rVV10 puts Cu's and Ag's filled d levels too high, so such a compound's gap is typically 0.6 to 1.1 eV too narrow, and can close."], "values": {"formation_energy_eV_per_atom": 0.01, "energy_above_hull_meV_per_atom": 104, "cohesive_energy_eV_per_atom": 2.88, "band_gap_eV": 0.0, "states_at_fermi_level_per_eV_per_atom": 0.2, "unenhanced_sommerfeld_coefficient_mJ_per_K2_per_mol_of_atoms": 0.46, "density_g_per_cm3": 6.63, "volume_Å3_per_atom": 26.43, "magnetic_order": "none", "formation_energy_with_spin_orbit_eV_per_atom": 0.014, "band_gap_with_spin_orbit_eV": 0.0, "states_at_fermi_level_with_spin_orbit_per_eV_per_atom": 0.19, "dimensions_of_bonding": 3, "is_polar": true, "nearest_neighbours_Å": {"Ag–Se": 2.66, "Te–Se": 2.68, "Ag–Te": 2.7}, "neighbours": {"Ag1": "3 Te (2 at 2.70 and 1 at 2.71 Å), 2 Ag at 2.93 and 3.24 Å and 2 Se at 3.47 Å [3 more Se at 4.09 to 4.10 Å]", "Ag2": "3 Se (1 at 2.66 and 2 at 2.68 Å), 2 Ag at 2.93 and 3.24 Å and 1 Te at 3.10 Å [AgSe₃Te, with angles of 72, 104, 116 and 121°]", "Te": "1 Se at 2.68 Å and 4 Ag (2 at 2.70, 1 at 2.71 and 1 at 3.10 Å)", "Se": "5 Ag (1 at 2.66, 2 at 2.68 and 2 at 3.47 Å) and 1 Te at 2.68 Å"}, "lowest_mixture_of_other_formulas": [{"formula": "Ag2Se", "space_group": "P2_12_12_1", "share_of_atoms": 0.75, "formation_energy_eV_per_atom": -0.125, "structure_is_from": "the Materials Project"}, {"formula": "Te", "share_of_atoms": 0.25}], "energy_above_that_mixture_meV_per_atom": 104}, "structure": {"cell": {"a": 8.129, "b": 4.551, "c": 5.925, "beta": 105.25}, "sites": [["Ag", "2a", 0, 0, 0], ["Ag", "2a", 0.1098, 0, 0.5674], ["Te", "2a", 0.343, 0, 0.0748], ["Se", "2a", 0.4321, 0, 0.5435]], "relaxed_in": "r²SCAN+rVV10", "before_relaxation": {"source": "a calculated one from the Alexandria database", "space_group": "Cm", "cell": {"a": 8.222, "b": 4.628, "c": 6.001, "beta": 103.79}, "sites": [["Ag", "2a", 0, 0, 0], ["Ag", "2a", 0.1069, 0, 0.5605], ["Te", "2a", 0.3404, 0, 0.0612], ["Se", "2a", 0.4288, 0, 0.5288]]}}, "notes_on_the_results": {"notes": ["Through its 2 Se, Ag1 shares an edge with 1 Ag, and corners with 6 Ag (Ag–Se–Ag 82 to 123°). Through its 3 Se, Ag2 shares an edge with 1 Ag, and corners with 10 Ag (Ag–Se–Ag 85 to 123°). That count leaves out Te.", "The relaxed crystal is itself among the listed phases, one from Alexandria.", "No lower state came from starting with parallel spins.", "Its electrons could fill whole bands, but these overlap the next by at least 0.71 eV."]}, "run_times": {"relaxation_and_ground_state": ["The learned potential PET-MAD, first guess at the structure, which DFT may not use (4 atoms): 14 s on 4 vCPUs (Intel Xeon).", "r²SCAN+rVV10 single point, 4 runs (4 atoms): from 11 s (300 k-points, light settings) to 20 s (300 k-points, spin-polarised, light settings) on 4 vCPUs (AMD EPYC), summing to 65 s.", "r²SCAN+rVV10 relaxation, 2 runs (4 atoms): 18 s (384 k-points, 8 steps) and 65 s (2,160 k-points, 7 steps) on 16 vCPUs (AMD EPYC).", "r²SCAN+rVV10 single point with band energies (4 atoms, 450 k-points, bands at 516 k-points): 18 s on 16 vCPUs (AMD EPYC).", "r²SCAN+rVV10 single point with density of states (4 atoms, 1,521 k-points): 20 s on 16 vCPUs (AMD EPYC).", "r²SCAN+rVV10+SOC single point with density of states (4 atoms, 1,521 k-points): 59 s on 16 vCPUs (AMD EPYC).", "Together these used 53 vCPU-minutes."]}}